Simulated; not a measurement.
{"formula": "Li7Nb8O24", "space_group": "P1", "property": "refractive index and optical absorption", "method": {"name": "r²SCAN by independent particles, moved to HSE06's gap, without excitons, local fields, phonons or spin–orbit coupling", "program": "dft", "known_error": "We have no test on magnets, and in our tests on 54 other crystals with direct gaps over 1.2 eV, it missed the refractive index measured below the gap by 3% on average."}, "notes": ["The onsets share the error of HSE06's gap. We have no test on such magnets, and in our tests on 44 magnetic insulators of 3d metals HSE06 missed the measured gap by 0.7 eV on average.", "Coordinates of k are in the reciprocal axes of the conventional cell.", "The remaining notes are on the crystal's structure and ground state.", "Where the moments lie on non-metals, the gap in r²SCAN can be far narrower than a hybrid functional's.", "r²SCAN can choose the wrong magnetic order, or give one to a crystal that really has none."], "caution": "Some of these results are doubtful; see the notes after them.", "values": {"refractive_index_at_long_wavelengths": 2.2, "electronic_permittivity": 4.82, "refractive_index_at_589_nm": 2.35, "refractive_index_at_589_nm_by_polarisation": {"at 32° from c": 2.23, "at 13° from a": 2.29, "at 15° from b": 2.51}, "birefringence_at_long_wavelengths": 0.138, "birefringence_at_589_nm": 0.274, "abbe_number": null, "onset_of_direct_absorption_at_1_per_μm_eV": 2.27, "onset_above_band_gap_eV": 0.09, "onset_of_direct_absorption_at_10_per_μm_eV": 5.3, "direct_absorption_at_589_nm_per_μm": 0, "efficiency_of_an_ideal_solar_cell_0.5_μm_thick_by_direct_absorption_percent": 16.8}, "structure": {"cell": {"a": 5.183, "b": 8.87, "c": 9.72, "alpha": 107.27, "beta": 89.76, "gamma": 90.25}, "sites": [["Li", "1a", 0, 0, 0], ["Li", "1a", -0.0021, 0.2442, 0.7567], ["Li", "1a", 0.4735, 0.7455, 0.7362], ["Li", "1a", 0.4922, 0.9893, 0.4986], ["Li", "1a", 0.4891, 0.2464, 0.245], ["Li", "1a", 0.9939, 0.7473, 0.2522], ["Li", "1a", 0.9964, 0.4981, 0.49], ["Nb", "1a", 0.495, 0.106, 0.8264], ["Nb", "1a", 0.4798, 0.3493, 0.5738], ["Nb", "1a", 0.4939, 0.6035, 0.3222], ["Nb", "1a", 0.4948, 0.8585, 0.0823], ["Nb", "1a", 0.9579, 0.6057, 0.8154], ["Nb", "1a", 0.9926, 0.1098, 0.3259], ["Nb", "1a", 0.988, 0.8565, 0.5731], ["Nb", "1a", 0.9908, 0.3619, 0.0795], ["O", "1a", 0.1114, 0.7092, 0.6653], ["O", "1a", 0.1197, 0.2137, 0.1725], ["O", "1a", 0.1768, 0.9093, 0.1754], ["O", "1a", 0.1741, 0.4081, 0.6724], ["O", "1a", 0.1781, 0.5379, 0.1805], ["O", "1a", 0.1859, 0.032, 0.6698], ["O", "1a", 0.2836, 0.2675, 0.9221], ["O", "1a", 0.3119, 0.6811, 0.9094], ["O", "1a", 0.2986, 0.7824, 0.4217], ["O", "1a", 0.3161, 0.1592, 0.4238], ["O", "1a", 0.3712, 0.4624, 0.4226], ["O", "1a", 0.3654, 0.9529, 0.9194], ["O", "1a", 0.6175, 0.2144, 0.6744], ["O", "1a", 0.6215, 0.718, 0.1745], ["O", "1a", 0.67, 0.9064, 0.6691], ["O", "1a", 0.6774, 0.4064, 0.1778], ["O", "1a", 0.6795, 0.5371, 0.6735], ["O", "1a", 0.6878, 0.0397, 0.1752], ["O", "1a", 0.8057, 0.7894, 0.9265], ["O", "1a", 0.8058, 0.2869, 0.4268], ["O", "1a", 0.8042, 0.1597, 0.9252], ["O", "1a", 0.8092, 0.6597, 0.4202], ["O", "1a", 0.868, 0.9646, 0.4202], ["O", "1a", 0.9029, 0.4663, 0.9209]], "relaxed_in": "r²SCAN", "starting_structure": "a calculated one from the Materials Project"}, "ground_state": {"method": "r²SCAN", "program": "dft", "energy_above_hull_meV_per_atom": 42, "magnetic_order": "ferromagnetic", "kind_of_order_is_decided_in_this_method": false}, "notes_on_the_results": {"notes": ["Every transition is moved up by 1.18 eV, which makes the least direct gap 2.19 eV, as in HSE06. That is also its band gap, to within 0.02 eV.", "The transition across r²SCAN's least direct gap, at the zone-boundary point k = (0, 0.5, 0), is weak: its Kane energy 2|p|²/m is 0.02 eV, as a mean over polarisations. No transition at that point up to 3.0 eV higher has a mean Kane energy of 1 eV.", "Some polarisation reaches 1 per μm at 2.21 eV, and at 2.34 eV all of them do, a spread of 0.13 eV. The first polarisation lies at 24° from b and the last at 51° from a, 81° apart.", "Up to 9 eV, the mean ε₂, smoothed, has peaks of 0.92 at 2.5 eV and 8.9 at 6.7 eV.", "The mean index rises by 0.0191 from 656 to 486 nm, for an Abbe number of 70.4, which doesn't count, since the crystal absorbs at or near those wavelengths.", "Sunlight (AM1.5G) offers 11.0 mA/cm² above the band gap of 2.18 eV, of which a film 500 nm thick on a mirror, with no reflection at its front, absorbs 9.8. With only the radiative loss of a perfect absorber with that gap, a film's efficiency would be 16.8%. That is as uncertain as the absorption near the edge.", "The shift exceeds the gap that it corrects, so the strength of the absorption near the edge is uncertain. Where that absorption is strong, the index is uncertain too, even at long wavelengths. In a magnet one shift for all transitions is crude, and those within an ion's own shell, which colour many such crystals, are missing.", "The remaining notes are on the crystal's structure and ground state.", "The crystal's relaxation moved far from the starting structure.", "The magnetic order is undecided, since the lowest states are too close to rank with confidence."]}, "run_times": {"this_property": ["HSE06 single point with band energies (39 atoms, 16 k-points, bands at 2 k-points, spin-polarised): 3.5 min on 16 vCPUs (AMD EPYC).", "r²SCAN single point with independent-particle optics, 2 runs (39 atoms, 96 k-points, spin-polarised): 3.1 min (1 k-point for the optics, 88 empty bands) and 29 min (140 empty bands) on 16 vCPUs (AMD EPYC).", "Together these used 9.5 vCPU-hours."]}}